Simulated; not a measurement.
{"formula": "NdTbCu2O2Te2", "space_group": "P4mm", "property": "band gap", "method": {"name": "HSE06, without phonons or spin–orbit coupling, but for the values that name the coupling", "program": "our DFT code", "known_error": "In our tests on 80 compounds of Cu or Ag, HSE06 missed the measured gap by 0.35 eV on average, and was usually too narrow."}, "notes": ["Real 4f levels can lie within the gap, and absorb light below it.", "The remaining notes are on the crystal's structure and ground state.", "Nd and Tb are calculated as trivalent, with their 4f electrons held in the core, so those moments and levels are left out. Their PAW files are pslibrary's, regenerated with an added f projector that was set by agreement with VASP.", "The ground state's values with spin–orbit coupling are our DFT code's without it, plus the changes that VASP finds in r²SCAN, since our DFT code can't add it with our PAW files that hold 4f electrons in the core."], "caution": "The crystal's structure or ground state is in some doubt; see the notes after the results.", "values": {"band_gap_eV": 2.12, "gap_type": "indirect", "valence_top_at": "Γ", "conduction_bottom_at": "M", "least_direct_gap_eV": 2.52, "least_direct_gap_at": "Γ", "band_gap_with_spin_orbit_eV": 1.88, "least_direct_gap_with_spin_orbit_eV": 2.33}, "structure": {"cell": {"a": 4.05, "c": 9.399}, "sites": [["Nd", "1a", 0, 0, 0], ["Tb", "1b", 0.5, 0.5, 0.2384], ["Cu", "2c", 0.5, 0, 0.6201], ["O", "2c", 0.5, 0, 0.1278], ["Te", "1a", 0, 0, 0.4394], ["Te", "1b", 0.5, 0.5, 0.8021]], "relaxed_in": "r²SCAN", "starting_structure": "a calculated one from the Open Quantum Materials Database"}, "ground_state": {"method": "r²SCAN", "program": "our DFT code", "energy_above_hull_meV_per_atom": 36, "band_gap_eV": 1.6, "band_gap_with_spin_orbit_eV": 1.36, "magnetic_order_without_4f_moments": "none"}, "notes_on_the_results": {"notes": ["The gap with spin–orbit coupling is HSE06's, less the 0.24 eV that the coupling takes from the gap in VASP's r²SCAN on this structure. That is only an estimate, and may be too wide, since VASP's band edges weren't searched for. The least direct gap with it is estimated in the same way. The coupling can't be added in our DFT code, since our PAW files with 4f electrons in the core are only scalar-relativistic.", "The remaining notes are on the crystal's structure and ground state.", "Tb's filled 4f level can really lie above the anions' bands, and narrow the gap greatly. Tb₂O₃'s measured optical gap is 3.8 eV (quoted by Gillen et al., arXiv:1208.0503), while in our test HSE06 gave 5.1 with Tb's 4f shell frozen.", "The ground state's band edges weren't searched for again with spin–orbit coupling, so its gap with that may be too wide."]}, "run_times": {"this_property": ["Our DFT code, HSE06 single point with band energies (8 atoms, 64 k-points, bands at 1 k-point): 50 s on 16 vCPUs (Intel Xeon)."]}}